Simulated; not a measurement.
{"formula": "ScMgIr", "space_group": "I4mm", "property": "electric field gradients and quadrupole couplings", "method": {"name": "r²SCAN", "program": "dft", "known_error": "These runs use's own PAW data, which differ from the ground state's."}, "notes": ["The gradients are for atoms at rest. Vzz is the tensor's principal value of largest size. A coupling is the size of eQVzz/h, for the isotope's tabulated quadrupole moment Q (Stone, IAEA, INDC(NDS)-0833, 2021).", "Spin–orbit coupling is left out, which can move the gradients at and beside Ir. In our tests it moved some heavy elements' by next to nothing, and Bi's in Bi₂Se₃ by over half."], "caution": "Some of these results are doubtful; see the notes after them.", "structure": {"cell": {"a": 3.202, "c": 10.788}, "sites": [["Sc", "2a", 0, 0, 0], ["Mg", "2a", 0, 0, 0.2796], ["Ir", "2a", 0, 0, 0.6348]], "relaxed_in": "r²SCAN", "starting_structure": "a calculated one from the Alexandria database"}, "values": {"sites": {"Sc": {"Vzz_1e21_V_per_m2": 2.15, "asymmetry": 0.0, "isotope": "45Sc", "quadrupole_coupling_size_MHz": 11.4, "highest_NQR_line_MHz": 2.45}, "Mg": {"Vzz_1e21_V_per_m2": 0.35, "asymmetry": 0.0, "isotope": "25Mg", "quadrupole_coupling_size_MHz": 1.69, "highest_NQR_line_MHz": 0.508}, "Ir": {"Vzz_1e21_V_per_m2": -3.92, "asymmetry": 0.0, "Vzz_axis": "along c", "isotope": "191Ir", "quadrupole_coupling_size_MHz": 77.3, "highest_NQR_line_MHz": 38.7}}}, "ground_state": {"method": "r²SCAN", "program": "dft", "energy_above_hull_meV_per_atom": 116, "magnetic_order": "none"}, "notes_on_the_results": {"notes": ["By Löwdin's projections in the DFT code, Ir's d orbitals hold 8.32 electrons, and dxy + dx²−y² − (dxz + dyz)/2 − dz² is −0.16, with z along the axis of Vzz. These counts move charge from anions to cations, so they compare only between sites with like neighbours, and to about 0.03 electron. A positive imbalance makes Vzz more positive, but uneven p orbitals, which aren't counted, often outweigh it.", "The gradient at Ir is less sure than the known error says.", "At Sc and Mg, a coarser mesh of k-points may change the gradient by up to a quarter, or by 0.04 × 10²¹ V/m² where it is small.", "The remaining notes are on the crystal's structure and ground state.", "The ground state's bands, in r²SCAN, touch or overlap only slightly, and that functional can close a real gap."]}, "run_times": {"this_property": ["r²SCAN single point with electric field gradients (3 atoms, 19,773 k-points): 3.4 min on 4 vCPUs (Intel Xeon).", "r²SCAN single point with electric field gradients on a coarser k-mesh as a check (3 atoms, 7,776 k-points): 47 s on 4 vCPUs (Intel Xeon).", "r²SCAN single point (3 atoms, 3,969 k-points): 26 s on 4 vCPUs (Intel Xeon).", "Together these used 18 vCPU-minutes."]}}